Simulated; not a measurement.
{"formula": "K5AgI4", "space_group": "I4/mmm", "property": "Bader charges", "method": {"name": "r²SCAN+rVV10, with Bader's analysis of the density", "program": "our DFT code", "known_error": "In our tests on over 100 crystals, our DFT code's and VASP's mean charges of an element differed by 0.01 e in the median, and by about 0.3 e at most, in perchlorates, where our DFT code's match a calculation with all the electrons."}, "notes": ["A Bader charge is not an oxidation state: in a salt it's usually smaller, and in an alloy it also counts how the atoms share the space.", "Our own script averages the atoms' charges, and gives any maximum of the density on a bond between two like atoms of a non-metal or metalloid to those atoms.", "The values leave out spin–orbit coupling.", "The remaining notes are on the crystal's structure and ground state.", "r²SCAN+rVV10 puts Cu's and Ag's filled d levels too high, so such a compound's gap is typically 1 to 2 eV too narrow, and can close."], "values": {"mean_charges_e": {"K": 0.82, "Ag": -0.76, "I": -0.83}, "mean_basin_volumes_Å3": {"K": 23.3, "Ag": 58.3, "I": 62.7}}, "structure": {"cell": {"a": 4.937, "c": 34.913}, "sites": [["K", "2a", 0, 0, 0], ["K", "4e", 0, 0, 0.2], ["K", "4e", 0, 0, 0.401], ["Ag", "2b", 0, 0, 0.5], ["I", "4e", 0, 0, 0.0998], ["I", "4e", 0, 0, 0.3004]], "relaxed_in": "r²SCAN+rVV10", "starting_structure": "a calculated one from the Alexandria database"}, "ground_state": {"method": "r²SCAN+rVV10", "program": "our DFT code", "energy_above_hull_meV_per_atom": 65, "magnetic_order": "none"}, "run_times": {"this_property": ["Our DFT code, r²SCAN+rVV10 single point with Bader charges (10 atoms, 128 k-points): 46 s on 4 vCPUs (Intel Xeon)."]}}